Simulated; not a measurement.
{"property": "adsorption energy", "adsorbate": "NH3", "adsorbate_name": "ammonia", "adsorbate_formula": "H3N", "surface": "bare Ru(10-10)", "series": ["Adsorption of the hydrides of C, N, O and F on bare Ru(10-10), changing the element", "Adsorption of NHx on bare Ru(10-10), changing the number of H"], "definition": "The energy of the slab with one adsorbate, less those of the relaxed clean slab and the free adsorbate, so that a negative one means binding. It has no zero-point, thermal or spin–orbit term.", "method": "Plane-wave PAW DFT, with a dipole correction and Gaussian smearing of 0.2 eV, extrapolated to none. r²SCAN+rVV10 relaxed the slabs at a cutoff of 570 eV with a Γ-centred 3×3 mesh. rev-vdW-DF2, vdW-DF2 and RPBE each relaxed the lowest structure and its references again, with no search of its own (so a looser form may be lower in it) and with the slab scaled to its own lattice, at 510 eV (570 for vdW-DF2). The free adsorbate is in a box, at Γ with 0.01 eV of smearing. The DFT code's cutoffs are the middle of a smooth edge, and its single points have its search for lower electronic states. The slab's runs have no spin, though r²SCAN+rVV10 would lower the clean one's free energy at this smearing by 0.22 eV by making it magnetic, which is probably an artefact.", "slab": "The slab was cut from the bulk crystal, with 8 atomic layers. The lowest 4 are held at the bulk's places. Its cell has 64 Ru, and one adsorbate on one side, which is 1.09 per nm².", "search": "The learned potential PET-MAD with D3 and another learned potential proposed poses from 208 starts and 48 further moves. DFT took a few steps in 9 trials, and went on to relax 3. The search was for the whole molecule, and didn't look for its reactions, whose products may lie much lower. Starts were put in contact, so a barrier may lie between the gas and a structure here.", "known_errors": "Against 16 measured energies of NH₃ and small organic molecules on Cu, Ag, Au and Pt, r²SCAN+rVV10 failed our check. It missed them by 0.22 eV on average (31% of their mean), always binding too strongly, and changes between like cases by 0.22 eV (42%). The other methods' errors in the energies were 11% in rev-vdW-DF2, 34% in vdW-DF2 and 55% in RPBE (4 cases). Against the RPA on its own structures, on Cu, Ru, Mo and TiN, r²SCAN+rVV10 bound molecules more strongly by 0.42 eV on average (44%, in 38 cases), and atoms and radicals by 0.45 eV (12%, in 17). rev-vdW-DF2 did so by 21% and 13%. In 70 random cases, two searches that were at least as thorough as this one differed by over 0.05 eV in five (by up to 1.2 eV, or about 50%), and in a sixth only one of them found a minimum with the molecule whole. So a lower structure is missed in a few per cent or more. In 25 cases, 1.3 to 2 times the area moved the energy by 0.02 eV on average (1%), and 0.19 at most. On ten metallic faces two more held layers moved CO's and O's energies by 0.06 eV on average (2%), and by 0.13 at most.", "adsorption_energy_eV": {"r²SCAN+rVV10": -1.4, "rev-vdW-DF2": -1.28, "vdW-DF2": -0.99, "RPBE": -0.8}, "agreement": "The 4 functionals agree on the sign. They span 0.60 eV, or 43% of r²SCAN+rVV10's value.", "log10_of_the_desorption_rate_per_s": {"about": "Only an estimate, which takes the binding energy for the barrier. Its prefactor of 1e15 per second is assumed, and could be off by two or three powers of ten. Each 0.1 eV of error in the energy is about another, and r²SCAN+rVV10 mostly binds too strongly, so the true rate is probably higher, and may lie outside the range. A reaction may come first.", "150 °C": {"r²SCAN+rVV10": -2, "range_over_the_functionals": [-2, 5]}, "300 °C": {"r²SCAN+rVV10": 3, "range_over_the_functionals": [3, 8]}}, "in_r²SCAN+rVV10": {"geometry": {"about": "A bond here is a distance within 0.4 Å of the sum of two covalent radii, or 0.3 Å with H.", "binding": "Its N is bonded to 1 Ru of the surface.", "bonds_to_the_surface": {"adsorbate N (which had bonds to 3 H) to surface Ru": {"ang": [2.18], "bond_index_ICOBI": [0.35]}}, "height_of_its_lowest_N_over_the_outermost_Ru_ang": 2.22, "its_most_changed_bonds_free_and_adsorbed_ang": {"N–H": [[1.013, 1.015], [1.013, 1.015], [1.013, 1.015]]}, "angles_free_and_adsorbed_deg": {"at its bonded N": [[106.4, 106.5, 106.5], [108.1, 109.0, 109.0]]}, "largest_move_in_the_slab_but_for_H_ang": {"Ru": 0.05}, "shortest_distance_to_its_periodic_images_ang": 8.42}, "parts_of_the_energy_eV": {"straining_the_slab": 0.03, "straining_the_adsorbate": 0.01, "joining_the_two_in_those_shapes": -1.44}, "rVV10's_term_within_the_whole_eV": -0.18, "bader_charges_e": {"net_on_the_adsorbate's_atoms": 0.14, "at_its_closest_bonds_before_and_after": {"adsorbate N (which had bonds to 3 H)": [-1.05, -1.09], "surface Ru": [-0.06, 0.12]}}, "dipole_of_the_free_adsorbate_debye": 1.5, "work_function_clean_and_covered_eV": [4.83, 3.81], "d_band_centre_of_the_clean_site_from_the_fermi_level_eV": {"Ru": -1.62}, "vibrations": {"about": "Harmonic and unscaled. The slab is fixed. Modes against the surface are rough, and those under 100 cm⁻¹ aren't listed.", "free_per_cm": [3594, 3594, 3467, 1668, 1667, 1039], "adsorbed_per_cm": [3558, 3547, 3429, 1635, 1627, 1167, 583, 572, 356, 100], "change_of_zero_point_energy_on_adsorption_eV": 0.1}, "structure": {"about": "In Å, from the slab's nearest atom, with z along the outward normal.", "cell_ang": [[10.788, 0.0, 0.0], [-5.394, 8.504, 0.0], [0.0, 0.0, 25.0]], "adsorbate": ["N 0.00 0.11 2.18", "H 0.83 0.58 2.51", "H -0.81 0.63 2.51", "H -0.03 -0.83 2.58"], "nearest_atoms_of_the_slab": ["Ru 0.00 0.00 0.00", "Ru 2.72 0.00 -0.06", "Ru -2.72 0.00 -0.06", "Ru -1.35 2.13 -0.72", "Ru 1.35 2.13 -0.72", "Ru -1.35 -2.12 -0.72", "Ru 1.35 -2.12 -0.72", "Ru 0.00 -4.25 -0.05", "Ru 0.00 4.25 -0.05", "Ru -1.35 0.00 -2.26"]}}, "as_the_other_functionals_relaxed_it": {"rev-vdW-DF2": {"lattice_longer_by_percent": 0.5, "bond_from_its_N_to_Ru_ang": 2.19}, "vdW-DF2": {"lattice_longer_by_percent": 3.6, "bond_from_its_N_to_Ru_ang": 2.28}, "RPBE": {"lattice_longer_by_percent": 1.4, "bond_from_its_N_to_Ru_ang": 2.24}}, "orbital_levels_from_the_vacuum_eV": {"about": "An empty level within 1.2 eV of the vacuum is left out.", "r²SCAN+rVV10": {"free_adsorbate": {"highest_filled": -6.49}}}, "runs_below": "They are those on the slab with its adsorbate, and any that ran out of memory. The references' had like inputs, and are left out with their warnings. The first steps were stopped after six on purpose, which the DFT code can call a failure.", "run_times": ["relaxations with a learned potential, and not DFT (68 atoms): 7 s on one shared H100.", "search for poses with the learned potential PET-MAD-S 1.6.0 and D3 (68 atoms): 745 s on 16 vCPUs (AMD EPYC).", "r²SCAN+rVV10 first steps from several poses in the DFT code, 3 runs (68 atoms): 373 to 1,583 s each on 8 vCPUs (AMD EPYC).", "r²SCAN+rVV10 relaxation, 3 runs (68 atoms): 264 to 500 s each on 8 vCPUs (AMD EPYC).", "r²SCAN+rVV10 forces at displaced structures, for vibrations, in the DFT code (68 atoms): 2,929 s on 8 vCPUs (AMD EPYC).", "r²SCAN+rVV10 single point, 2 runs (68 atoms): 436 to 841 s each on 8 vCPUs (AMD EPYC).", "rev-vdW-DF2 relaxation (68 atoms): 197 s on 8 vCPUs (Intel Xeon).", "rev-vdW-DF2 single point (68 atoms): 117 s on 8 vCPUs (AMD EPYC).", "vdW-DF2 relaxation (68 atoms): 347 s on 8 vCPUs (AMD EPYC).", "vdW-DF2 single point (68 atoms): 141 s on 8 vCPUs (AMD EPYC).", "RPBE relaxation (68 atoms): 529 s on 8 vCPUs (Intel Xeon).", "RPBE single point (68 atoms): 110 s on 8 vCPUs (AMD EPYC)."]}